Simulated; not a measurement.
{"title": "Diffusion of V through orthorhombic MoN, by Mo vacancies", "series": ["Guests in orthorhombic MoN, on the Mo site", "V in conducting nitrides, on a metal's site"], "method": "Plane-wave PAW DFT in our DFT code, in a neutral periodic cell of the ideal crystal, of fixed size, at 0 K, with no zero-point energy or spin–orbit coupling. The learned potential PET-OMat-S 1.0 proposed starting structures, and gives none of the values. r²SCAN relaxed them with quicker settings: a 2×2×2 k-mesh, a smearing of 0.2 eV, coarser grids, larger cores for a host's late metals, and plane waves that fade out around 390 eV. r²SCAN's energies are single points at those structures, on a 7×7×6 mesh (interpolated from a coarser one) with that cutoff at 510 eV and a search for lower electronic and magnetic states, and are extrapolated from a smearing of 0.1 eV to none. PBEsol, RPBE and optB86b-vdW gave single points on the coarse mesh, with spin only where r²SCAN has moments and with those structures stretched to each one's own lattice, and take r²SCAN's correction for the mesh.", "search": "The potential found 19 forms and tried 95 paths between them. r²SCAN then made 16 relaxations, screened the saddles that could matter by single points, and made 15 climbing-image elastic bands, from bent starts. No saddle's vibrations were calculated. The search allows one vacancy, within 4.8 Å of the guest, and at most one host atom on a wrong site, so it leaves out clusters of vacancies. This is diffusion through the perfect lattice, while in a real film grain boundaries are often much faster.", "definitions": "The migration barrier is the highest saddle of the lowest path found on which the guest can travel without end, over the defect's lowest form. The pair has to travel as a whole, so the vacancy must also get round the guest, or leave it and come back. A binding energy is positive where the two attract. The activation energies are the highest saddle over the lone guest on its site, with and without the cost of making the vacancy, and hold at low temperature while few guests are paired. But where a vacancy costs less than the binding energy, most guests on these sites are paired in equilibrium, so the one with equilibrium vacancies counts from the pair, and equals the migration barrier. Clusters aren't allowed for. A guest that prefers another sort of site has to pay that difference too. A removed host atom goes to a reservoir at either of two limits. Each is where the host meets that pure element (body-centred cubic Mo; N₂ gas) or, if that comes first, where the other element's vacancies cost nothing. Each method has its own limits, which are named as in r²SCAN. These are outer bounds, which ignore antisites, the host's other compounds and any that the guest would form. A relaxation volume is by how much the defect would swell the crystal at a fixed shape (which the bulk modulus also assumes), and directions are on the conventional cell's three axes.", "known_errors": "Against measurements, the main method's activation energies with equilibrium vacancies, taken at a pure element's chemical potential or midway between the two and not at these records' narrower limits, were 51% off on average (2.25 eV, and at worst 101% too high, for Mo in MoSi₂) for 10 cases in TiC, ZrC, NbC, NiAl, MoSi₂, TiSi₂, CoSi₂ and TiN, and 9 were too high. That misses our mark for the values. The other functionals erred alike. The cell's size and the search's limits explain a part. The rest, which wasn't tested, is probably that real samples are off stoichiometry, and diffuse by clusters of defects or along boundaries. So diffusion in a real film may be many decades faster. The barrier wasn't checked apart from the other terms. In tests, a final mesh 1.6 times as dense moved 9 barriers by 0.01 eV on average (0.4% of their size, and 0.03 eV at most), and 21 vacancies' formation energies by 0.03 eV on average (1.4% of their size, and 0.13 eV at most). Cells of twice the size moved 14 barriers by 0.09 eV on average (3.0% of their size, and 0.39 eV at most), and 12 vacancies' formation energies by 0.07 eV on average (2.3% of their size, and 0.29 eV at most). VASP in our DFT code's place moved 7 barriers by 0.01 eV on average (0.3% of their size, and 0.02 eV at most), and 4 vacancies' formation energies by 0.01 eV on average (0.3% of their size, and 0.02 eV at most). The search can miss a lower path or form. Of 53 routes that a test searched again, twice as hard and with other potentials, 4 ended with a saddle or a resting form over 0.1 eV lower, and 2 with one that much higher, by up to 23% of the barrier. Binding energies are less sure in proportion. The denser mesh moved 7 of them by 0.03 eV on average (9% of their size, and 0.06 eV at most), and the larger cells moved 10 by 0.04 eV (10%, and 0.14 eV at most).", "doubts": ["Some of these results are doubtful; see the notes after them."], "host": {"name": "orthorhombic MoN", "structure": "MnP type, a distortion of the NiAs stacking, as a model of the hexagonal δ phase, which is unstable at 0 K in r²SCAN", "space_group": "Pnma (62)", "r²SCAN lattice constants, Å": [5.619, 2.854, 5.016], "r²SCAN bulk modulus, GPa": 355, "supercell": "96 sites, at least 10.24 Å from their images", "formation energy, eV per atom": {"r²SCAN": -0.51, "PBEsol": -0.61, "RPBE": -0.22, "optB86b-vdW": -0.59}, "r²SCAN mean Bader charges, e": {"Mo": 1.48, "N": -1.48}, "r²SCAN chemical potentials, in eV from the pure elements'": {"Mo-rich": {"Mo": 0.0, "N": -1.03}, "N-rich": {"Mo": -1.03, "N": 0.0}}}, "values": {"migration barrier, eV": {"r²SCAN": 2.35, "PBEsol": 2.63, "RPBE": 2.24, "optB86b-vdW": 2.5}, "vacancy's formation energy, eV": {"against pure Mo": {"r²SCAN": 1.04, "PBEsol": 1.07, "RPBE": 0.53, "optB86b-vdW": 1.07}, "Mo-rich": {"r²SCAN": 1.04, "PBEsol": 1.07, "RPBE": 0.53, "optB86b-vdW": 1.07}, "N-rich": {"r²SCAN": 0.01, "PBEsol": 0.0, "RPBE": 0.09, "optB86b-vdW": 0.0}}, "activation energy with equilibrium vacancies, eV": {"Mo-rich": {"r²SCAN": 3.38, "PBEsol": 3.73, "RPBE": 2.81, "optB86b-vdW": 3.62}, "N-rich": {"r²SCAN": 2.36, "PBEsol": 2.66, "RPBE": 2.37, "optB86b-vdW": 2.55}}, "binding energy of the lowest pair, eV": {"r²SCAN": 0.0, "PBEsol": -0.03, "RPBE": -0.04, "optB86b-vdW": -0.05}, "activation energy at a fixed concentration of vacancies, eV": {"r²SCAN": 2.34, "PBEsol": 2.66, "RPBE": 2.28, "optB86b-vdW": 2.55}, "r²SCAN binding energy of a pair 4.04 Å apart, partly with the quicker settings, eV": -0.02, "the path's highest hop that moves the guest": {"in which": "the guest moves 2.75 Å", "its top over the lowest pair, eV": {"r²SCAN": 2.26, "PBEsol": 2.44, "RPBE": 2.11, "optB86b-vdW": 2.36}}, "directions": "That barrier is for travel along [0 1 0] or any equivalent. A vacancy that goes further than 4.8 Å from the guest wasn't tried, and might open more directions at that barrier.", "migration barrier within the (1 0 0) plane or any equivalent (an upper bound), eV": {"r²SCAN": 2.48, "PBEsol": 2.79, "RPBE": 2.41, "optB86b-vdW": 2.65}, "migration barrier in all three dimensions (an upper bound), eV": {"r²SCAN": 2.92, "PBEsol": 3.26, "RPBE": 2.84, "optB86b-vdW": 3.09}, "agreement": "r²SCAN, PBEsol, RPBE and optB86b-vdW put the migration barrier from 2.24 to 2.63 eV, a spread of 17% of r²SCAN's value."}, "rates": {"about": "Each is log₁₀ of a rate in s⁻¹, as ν exp(−E/kT) with that functional's energy. ν is 4.1 THz, the frequency in a sine-shaped well of the limiting hop's r²SCAN height, length and mass. That leaves out the entropy and the number of equivalent hops, which can add two or more decades, and an error of 0.1 eV is 0.75 decades at 400 °C.", "one pair's passages over the highest saddle": {"100 °C": {"r²SCAN": -19.1, "PBEsol": -23.0, "RPBE": -17.7, "optB86b-vdW": -21.1}, "400 °C": {"r²SCAN": -5.0, "PBEsol": -7.1, "RPBE": -4.2, "optB86b-vdW": -6.1}, "800 °C": {"r²SCAN": 1.6, "PBEsol": 0.2, "RPBE": 2.1, "optB86b-vdW": 0.9}}}, "the lowest form, in r²SCAN": {"form": "The guest is on a site of Mo, 0.02 Å from its centre. Empty site: Mo (2.6 Å from the guest).", "guest's nearest atoms' distances, Å": {"N": [2.1, 2.13, 2.14, 2.14, 2.15, 2.22], "Mo": [2.68]}, "guest's Bader charge, e": 1.6, "guest's Bader volume, Å³": 8.3, "guest's moment, μB": 1.31, "relaxation volume, Å³": -7.6, "guest's moment in the other methods, μB": {"PBEsol": 0.0, "RPBE": 0.75, "optB86b-vdW": 0.09}, "atoms around the guest (x y z from it, Å)": "N 1.48 0.05 1.49; N 1.28 -1.41 -0.96; N -1.46 1.41 0.69; N -1.45 -1.43 0.65; N 1.28 1.42 -0.98; N -1.30 0.01 -1.79; Mo 0.01 1.47 2.24; Mo 2.76 0.02 -0.27; Mo -2.77 -0.01 -0.27; Mo -0.01 2.86 -0.01; Mo -0.01 -2.91 0.01; Mo 0.01 -1.39 -2.78; Mo 0.01 1.40 -2.79; N -1.33 0.04 3.20"}, "the highest saddle, in r²SCAN": {"on a hop in which": "an atom of Mo moves 2.68 Å", "that atom's nearest atoms' distances, Å": {"N": [1.95, 1.97, 2.09, 2.24], "V": [2.41]}, "guest's nearest atoms' distances, Å": {"N": [2.01, 2.04, 2.04, 2.17, 2.2, 2.35], "Mo": [2.41]}, "guest's Bader charge, e": 1.48, "guest's Bader volume, Å³": 7.8, "guest's moment, μB": 0.32, "relaxation volume, Å³": -3.6, "atoms around the guest (x y z from it, Å)": "N 1.40 1.22 -0.78; N -1.27 -0.22 -1.58; N -1.40 1.18 0.90; N 1.26 -1.62 -0.71; N 1.42 -0.26 1.66; N -1.53 -1.57 0.85; Mo 0.34 -2.00 1.30; Mo 0.06 2.63 0.20; Mo 0.07 1.24 2.45; Mo -2.76 -0.19 -0.07; Mo 0.07 1.11 -2.56; Mo 2.82 -0.27 -0.09; Mo 0.05 -1.64 -2.54; N -1.25 2.61 -1.63; N 1.57 2.61 1.72"}, "path": {"about": "Energies here are r²SCAN's with the quicker settings, over form A, which is the lowest with the final ones. These hops can be repeated without end, and each round advances the guest by 1.43 Å along [0 1 0] on average.", "forms": {"A": {"energy, eV": 0.0, "form": "The guest is on a site of Mo, 0.02 Å from its centre. Empty site: Mo (2.6 Å from the guest)."}, "B": {"energy, eV": 0.05, "form": "The guest is on a site of Mo, 0.06 Å from its centre. Empty site: Mo (2.8 Å from the guest)."}}, "hops": [{"from": "A", "to": "A", "in which": "the guest moves 2.62 Å", "top, eV": 1.61}, {"from": "A", "to": "B", "in which": "an atom of Mo moves 2.68 Å", "top, eV": 2.35}, {"from": "B", "to": "B", "in which": "the guest moves 2.75 Å", "top, eV": 2.25}, {"from": "B", "to": "A", "in which": "an atom of Mo moves 2.68 Å", "top, eV": 2.35}]}, "notes_on_the_results": {"doubts": ["With the quicker settings the perfect supercell distorts by itself, and gains 0.07 eV. Its defects may distort it differently, so their energies are uncertain by about that much."]}, "run_times": ["r²SCAN relaxation of the perfect supercell, in our DFT code (96 atoms): 48 s on 16 vCPUs (AMD EPYC).", "r²SCAN single points at the full cutoff, on the fine mesh with a search for lower electronic states, and on the coarse mesh, in our DFT code, 2 runs (95 to 96 atoms): 509 to 607 s each on 16 vCPUs (AMD EPYC).", "single points in PBEsol, RPBE, optB86b-vdW, in our DFT code, 2 runs (95 to 96 atoms): 63 to 98 s each on 8 vCPUs (AMD EPYC).", "relaxations of a reference crystal or molecule in each functional, in our DFT code, 8 runs (1 to 8 atoms): 6 to 66 s each on 8 vCPUs (AMD EPYC).", "a search for forms and paths with the learned potential PET-OMat-S 1.0, which only proposes structures (95 atoms): 2,041 s on 8 vCPUs (AMD EPYC).", "a stretch of the search for the lowest path, which is many r²SCAN relaxations and elastic bands, in our DFT code (95 atoms): 801 s on one H100.", "r²SCAN single points at the full cutoff, on the fine mesh with a search for lower electronic states, and on the coarse mesh, in our DFT code, 12 runs (95 to 96 atoms): 21 to 36 s each on one H100.", "single points in PBEsol, RPBE, optB86b-vdW, in our DFT code, 2 runs (95 to 96 atoms): 10 to 188 s each on one H100.", "a search for single sites' forms with the learned potential PET-OMat-S 1.0, which only proposes structures, 2 runs (95 to 96 atoms): 52 to 493 s each on 4 vCPUs (AMD EPYC, Intel Xeon).", "r²SCAN relaxations of one site, in our DFT code, 2 runs (95 to 96 atoms): 68 to 393 s each on 8 vCPUs (AMD EPYC, Intel Xeon 6975P-C)."]}